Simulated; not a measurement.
{"formula": "Li3FeRhO5", "space_group": "P-1", "property": "magnetic ground state among collinear orders", "method": {"name": "r²SCAN+U (U = 2.5 eV on Fe)", "program": "dft", "known_error": "On oxides and halides with a U in our tests, it told rightly whether a magnet has a net moment or is an antiferromagnet in 158 of 184, missed measured ordered moments by 0.3 μB on average, and gave an order to 10 of 11 that really have none. Its competing phases and elements may have used any of our builds. Put on one zero, their energies agreed within 0.13 meV per atom in nine of ten, but about one magnetic run in fifty ended in another state."}, "notes": ["The moments are spins alone, and a site's is that within a sphere whose radius is about 0.4 of its atom's shortest bond. That holds only a third to three quarters of a 4d or 5d ion's spin.", "A label such as O1 counts that element's sites, in the structure's order."], "caution": "Some of these results are doubtful; see the notes after them.", "structure": {"cell": {"a": 5.077, "b": 5.875, "c": 6.599, "alpha": 102.24, "beta": 97.5, "gamma": 106.66}, "sites": [["Li", "1a", 0, 0, 0], ["Li", "1c", 0, 0.5, 0], ["Li", "2i", 0.1987, 0.4033, 0.4002], ["Li", "2i", 0.3813, 0.7968, 0.811], ["Fe", "2i", 0.1946, 0.8931, 0.3904], ["Rh", "2i", 0.3975, 0.2994, 0.8021], ["O", "2i", 0.1008, 0.4329, 0.6971], ["O", "2i", 0.1006, 0.9561, 0.6939], ["O", "2i", 0.3099, 0.8498, 0.1156], ["O", "2i", 0.32, 0.3612, 0.0883], ["O", "2i", 0.4925, 0.2378, 0.5117]], "relaxed_in": "r²SCAN+U (U = 2.5 eV on Fe)", "starting_structure": "a guess, made by putting other elements into another crystal's structure, and relaxing or resizing it with learned potentials"}, "values": {"magnetic_order": "antiferromagnetic", "kind_of_order_is_decided_in_this_method": true, "net_moment_μB_per_formula_unit": 0.0, "site_moments_μB": {"Fe": [3.92, -3.92], "Rh": [0.47, -0.47], "O1": [0.18, -0.18], "O2": [0.19, -0.19], "O3": [0.08, -0.08], "O4": [0.13, -0.13]}, "list_of_orders": [{"order": "the ground state's order (spins opposed in none of the Fe–Rh pairs at 2.90 Å, all at 2.94 Å, none at 3.05 Å, all at 5.06 Å, none at 5.08 Å and half at 5.10 Å)", "energy_meV_per_magnetic_atom": -17.6}, {"order": "spins opposed in none of the Fe–Rh pairs at 2.90 Å, all at 2.94 Å, none at 3.05 Å, half at 5.06 Å, none at 5.08 Å and half at 5.10 Å", "energy_meV_per_magnetic_atom": -16.0}, {"order": "spins opposed in none of the Fe–Rh pairs at 2.90 Å, all at 2.94 Å, all at 3.05 Å, all at 5.06 Å, none at 5.08 Å and all at 5.10 Å", "energy_meV_per_magnetic_atom": -14.1}, {"order": "spins opposed in none of the Fe–Rh pairs at 2.90 Å, all at 2.94 Å, all at 3.05 Å, half at 5.06 Å, none at 5.08 Å and none at 5.10 Å", "energy_meV_per_magnetic_atom": -12.7}, {"order": "Fe opposed to Rh (spins opposed in all of the Fe–Rh pairs at 2.90 Å, all at 2.94 Å, all at 3.05 Å, all at 5.06 Å, all at 5.08 Å and all at 5.10 Å)", "energy_meV_per_magnetic_atom": -11.1}, {"order": "parallel spins", "energy_meV_per_magnetic_atom": 0}]}, "ground_state": {"method": "r²SCAN+U", "program": "dft", "energy_above_hull_meV_per_atom": 13}, "notes_on_the_results": {"notes": ["By their coarse meshes of k-points, the list's energies can be several meV off.", "Spins are parallel out to 2.89 Å, and opposed in all of the Fe–Rh pairs at 2.93 Å and in none of the Rh–Rh pairs at 2.96 Å.", "This is the lowest state found from 33 collinear starts. The list's distances and energies, per Fe or Rh atom, are from rougher runs with fewer k-points, on the structure relaxed from parallel spins. With the two compared states relaxed and with the full k-points, this state lies 21 meV per Fe or Rh atom below parallel spins. The list leaves out further states, from −10.0 up.", "The electrons with a U may settle in several states, and this is the lowest that a search found in this cell.", "The crystal has moments on Rh, which has no U, and in our tests on such compounds the gap in r²SCAN+U was typically a third of HSE06's.", "The ground state leaves out spin–orbit coupling, which is strong on Rh, and can change or remove the moments, and with them the order and any gap."]}}